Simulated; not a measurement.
{"series": "Capture at the levels of Ga_Si–Ga_Si in α-quartz SiO₂", "what_changes": "the charge", "about": "These values are gathered from the members' own records, and the series may have further members that aren't given here. A pair of members is compared in the methods that have both. The methods disagree on it if two put it in opposite orders, each by more than any stated margin, and it's otherwise too close to tell if one is within that margin. Signs are counted likewise. A percentage is null where the mean size is within the margin. Agreement between methods doesn't show that they're right.", "quantities": [{"quantity": "the level above the valence band, in eV", "methods_and_checks": ["DFT, in supercells of 120 to 224 sites, with the screened hybrid HSE06, r²SCAN with 1/ε∞ of exact exchange (DD-r²SCAN), the middle-range hybrid HISS and plain r²SCAN. Each has its own band edges and its own curves, along the line between the two charges' minima. A small v is a vacancy. HSE06's levels passed their lab check, missing 55 measured ones, mostly in Si, Ge and GaN, by 0.13 eV on average (10% of the gap), while HISS's and r²SCAN's failed it. HSE06's differences within a host missed by 0.14 eV, nearly their own mean size, its only three in oxides were about 0.4 eV too shallow, and no gate oxide or silicon nitride was checked."], "members": [{"member": "(+1/0)", "note": "Its own record has further notes. The search for starts, in HSE06 or r²SCAN, met a state well under its own lowest Ga_Si–Ga_Si(+1), at this charge or another, in which the host had rearranged further or another defect had formed. That state wasn't taken as a start.", "HSE06": 0.29, "DD-r²SCAN": 1.97, "HISS": 0.85}, {"member": "(0/-1)", "note": "Its own record has further notes.", "HSE06": 1.44, "DD-r²SCAN": 2.64, "HISS": 1.91, "r²SCAN": 0.44}, {"member": "(-1/-2)", "note": "Its own record has further notes.", "HSE06": 3.38, "DD-r²SCAN": 5.32, "HISS": 4.14, "r²SCAN": 2.49}], "agreement": {"margin": 0.03, "all methods": {"on_each_member's_sign": {"agree": 3, "disagree": 0}, "on_each_pair's_order": {"agree": 3, "disagree": 0}}, "DD-r²SCAN against HSE06": {"on_each_member's_sign": {"agree": 3, "disagree": 0}, "on_each_pair's_order": {"agree": 3, "disagree": 0}, "mean_absolute_difference_as_percent_of_the_mean_size": 94.3, "mean_absolute_difference_in_changes_between_members_as_percent_of_their_mean_size": 23.9}, "HISS against HSE06": {"on_each_member's_sign": {"agree": 3, "disagree": 0}, "on_each_pair's_order": {"agree": 3, "disagree": 0}, "mean_difference": 0.597, "mean_absolute_difference_as_percent_of_the_mean_size": 35.0, "mean_absolute_difference_in_changes_between_members_as_percent_of_their_mean_size": 9.4}, "r²SCAN against HSE06": {"on_each_member's_sign": {"disagree": 0}, "on_each_pair's_order": {"disagree": 0}, "mean_difference": -0.945, "mean_absolute_difference_as_percent_of_the_mean_size": 39.2, "mean_absolute_difference_in_changes_between_members_as_percent_of_their_mean_size": 5.7}}}, {"quantity": "the mean of the two charges' relaxation energies, in eV", "methods_and_checks": ["DFT, in supercells of 120 to 224 sites, with the screened hybrid HSE06, r²SCAN with 1/ε∞ of exact exchange (DD-r²SCAN), the middle-range hybrid HISS and plain r²SCAN. Each has its own band edges and its own curves, along the line between the two charges' minima. A small v is a vacancy. These missed their lab check: 20 in HSE06, mostly in GaN, were too large by 0.17 eV on average (53% of their mean), as an offset and not a factor, though changes within a host were good to 28%."], "members": [{"member": "(+1/0)", "note": "Its own record has further notes. HSE06's and HISS's rest on an extended curve.", "HSE06": 1.24, "DD-r²SCAN": 1.65, "HISS": 1.58}, {"member": "(0/-1)", "note": "Its own record has further notes.", "HSE06": 3.86, "DD-r²SCAN": 4.86, "HISS": 4.65, "r²SCAN": 2.96}, {"member": "(-1/-2)", "note": "Its own record has further notes.", "HSE06": 1.36, "DD-r²SCAN": 1.5, "HISS": 1.48, "r²SCAN": 1.12}], "agreement": {"margin": 0.03, "all methods": {"on_each_member's_sign": {"agree": 3, "disagree": 0}}, "DD-r²SCAN against HSE06": {"on_each_member's_sign": {"agree": 3, "disagree": 0}, "mean_difference": 0.517, "mean_absolute_difference_as_percent_of_the_mean_size": 24.0, "mean_absolute_difference_in_changes_between_members_as_percent_of_their_mean_size": 32.8}, "HISS against HSE06": {"on_each_member's_sign": {"agree": 3, "disagree": 0}, "mean_difference": 0.417, "mean_absolute_difference_as_percent_of_the_mean_size": 19.3, "mean_absolute_difference_in_changes_between_members_as_percent_of_their_mean_size": 25.6}, "r²SCAN against HSE06": {"on_each_member's_sign": {"disagree": 0}, "on_each_pair's_order": {"disagree": 0}, "mean_difference": -0.57, "mean_absolute_difference_as_percent_of_the_mean_size": 21.8, "mean_absolute_difference_in_changes_between_members_as_percent_of_their_mean_size": 26.4}}}, {"quantity": "the classical barrier to capturing an electron, in eV, where the level is in the gap and the curves give one under 2.5", "methods_and_checks": ["DFT, in supercells of 120 to 224 sites, with the screened hybrid HSE06, r²SCAN with 1/ε∞ of exact exchange (DD-r²SCAN), the middle-range hybrid HISS and plain r²SCAN. Each has its own band edges and its own curves, along the line between the two charges' minima. A small v is a vacancy. These missed their lab check: half of 16 in HSE06 were 0.12 to 2.3 eV where the measured activation energy is under 0.09, so a high one doesn't show that the real capture is slow."], "members": [{"member": "(+1/0)", "note": "Its own record has further notes. HSE06's is over 2.5."}, {"member": "(0/-1)", "note": "Its own record has further notes. HSE06's and HISS's rest on an extended curve.", "HSE06": 0.06, "HISS": 0.06}, {"member": "(-1/-2)", "note": "Its own record has further notes."}]}, {"quantity": "the classical barrier to capturing a hole, in eV, where the level is in the gap and the curves give one under 2.5", "methods_and_checks": ["DFT, in supercells of 120 to 224 sites, with the screened hybrid HSE06, r²SCAN with 1/ε∞ of exact exchange (DD-r²SCAN), the middle-range hybrid HISS and plain r²SCAN. Each has its own band edges and its own curves, along the line between the two charges' minima. A small v is a vacancy. These missed their lab check: half of 16 in HSE06 were 0.12 to 2.3 eV where the measured activation energy is under 0.09, so a high one doesn't show that the real capture is slow."], "members": [{"member": "(+1/0)", "note": "Its own record has further notes. HSE06's, DD-r²SCAN's and HISS's rest on an extended curve.", "DD-r²SCAN": 0.04, "HISS": 0.07}, {"member": "(0/-1)", "note": "Its own record has further notes."}, {"member": "(-1/-2)", "note": "Its own record has further notes. HSE06's, HISS's and r²SCAN's rest on an extended curve."}]}]}